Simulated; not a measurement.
{"step": "CH3OH* → CH3* + OH*", "covered_by": "I*, 7 in the cell, or 6.3 a nm²", "face": "Mo(321)", "about": "Part of a network of reactions for the thermal atomic layer deposition of Mo on itself. The slab was cut from the crystal at rev-vdW-DF2's lattice (a = 3.149 Å), and is 8.2 Å thick, with its lowest 45% of atoms held. It has narrow (110) terraces, between close-packed steps. In rev-vdW-DF2's tests of this slab with Cl, CO and an adatom, a finer k-mesh than the energies' moved an energy of adsorption by up to 0.02 eV (0.9%), a wider cell (where the site was the same) by 0.010 eV (0.5%), and more held layers by 0.007 eV (0.4%), where the percentages are of those energies' mean size.", "method": "Plane-wave PAW DFT in our DFT code. rev-vdW-DF2 made the structures and vibrations, from starts that learned potentials proposed, and r²SCAN+rVV10, optB88-vdW and RPBE are single points on those structures. optB88-vdW is close kin to rev-vdW-DF2, so their agreement shows little. RPBE has no dispersion, so it binds large fragments too weakly, to the slab and to each other. A star marks what is adsorbed. Energies are electronic, with no zero-point energy unless they say so. PET-MAD ran with D3 dispersion. The slab is Mo66, with its lowest 30 atoms held, in a cell of 1.11 nm² by 25 Å, with a dipole correction. Its k-mesh is 2×2 shifted for structures and 3×3 for energies, which are extrapolated from a Gaussian smearing of 0.2 eV. Each energy had a search for lower electronic states. rev-vdW-DF2's also tested for a magnet, and the other methods have spin only where it found one. In a bond or a structure the slab's atoms are marked (s) and the layer's (l), and z is from the slab's highest atom under the layer alone. Atoms count as bonded within 1.22 times the sum of their covalent radii plus 0.1 Å, and hollows of different stacking aren't told apart. Wavenumbers are with the slab held still, so by the reduced mass the stretch of a bond to one of its atoms is too low, by up to about half where that atom is much the lighter. The layer is held still too, so the stretch of a heavy atom's bond to one of its light atoms can be several times too low. The layer's copies are spectators, and whatever the equation names is added to them. Every structure has that same count, which stay whole on the slab but are arranged anew, and its energy is taken against the layer alone, as its own search arranged it, which needn't be the lowest way. What is added can squeeze the spectators into the rest of a small cell, which can cost more than on a wide face at this coverage. Only a metal atom that is added, bare or in a complex, may bond to spectators, and not if one of its ligands is their like. Any other bond to one counts as another species, and so as another step. Whether such a layer would form, or last at a process's temperature, isn't tested here. Each reactant and product is at its lowest found, in a cell of its own with the whole layer.", "the_layer_alone_in_rev-vdW-DF2": {"copies_by_their_bonds": {"I to 3 Mo": 3, "I to 2 Mo": 3, "I to 5 Mo": 1}}, "search": "The learned potential PET-MAD began 18 scans and 40 guesses with the bonds half made, tried tops in 112 further arrangements of the spectators, and refined the lowest. DFT tried 2 of its lowest paths, and a lower one may exist. Moves between sites, of the spectators too, are taken to be faster than the step.", "known_errors": ["Against 15 barriers of small molecules on Ru, Rh, Ir and NiAl, derived from measurements (three are those of functionals that match molecular beams, one of them RPBE), the mean absolute error was 0.41 eV (46% of the mean size) in rev-vdW-DF2, 0.50 (55%) in r²SCAN+rVV10, 0.35 (39%) in optB88-vdW and 0.16 (18%) in RPBE. On average rev-vdW-DF2 put the 7 from the gas 0.56 eV (77%) too low, the 5 splittings on the surface 0.29 eV (31%) too low and the 3 recombinations 0.28 eV (22%) too high. In rev-vdW-DF2, 29 differences between them of over 0.2 eV (0.87 on average) were 58% off, and 86% had the right sign. So rev-vdW-DF2 missed our pass mark (0.2 eV and 25%, with differences under 50% off and 85% right in sign). RPBE met it. Trends between faces are barely tested. No measured case had a halogen, a precursor or a large ligand, or was on Mo or a silicide.", "That check is of clean faces. Among spectators only two values were checked, water's binding among O on Ru and CO's barrier to burning among O on Rh (with 0.44 of a layer, against the measured 0.5), and the mean absolute error was 0.18 eV (20% of the mean size) in rev-vdW-DF2, 0.33 (37%) in r²SCAN+rVV10, 0.18 (21%) in optB88-vdW and 0.27 (30%) in RPBE. These are too few for a pass.", "A lower arrangement may exist. A fragment that is no step's reactant has seldom had such a start.", "Of 161 random states and tops on covered faces, a search twice as long from another seed found one lower by over 0.1 eV for 29 (18%), by 1.12 eV at most, and only a higher one for 25. It found one for 1 of the 2 that had none.", "In 14 random cases with no spin in the narrower cells, VASP's r²SCAN+rVV10 gave the saddles' heights over their two ends within 0.008 eV of this program's on average (1.0% of their mean size), and 0.04 eV at worst."], "outcome": "The top is a saddle that was converged on DFT's forces, with a negative curvature along its mode. DFT relaxations from its two sides gave the structures before and after it. Those could stop at 0.05 eV/Å, so either may be a shelf and no true minimum.", "top_above_the_reactants_eV": {"covered": {"rev-vdW-DF2": 1.26, "r²SCAN+rVV10": 1.12, "optB88-vdW": 1.33, "RPBE": 1.5, "range": "0.38 eV, 29% of their mean size (0.21 eV without RPBE)"}, "clean": {"rev-vdW-DF2": 0.79, "r²SCAN+rVV10": 0.77, "optB88-vdW": 0.72, "RPBE": 0.74}}, "top_above_the_free_molecule_eV": {"covered": {"rev-vdW-DF2": 0.56, "r²SCAN+rVV10": 0.26, "optB88-vdW": 0.55, "RPBE": 1.5, "range": "1.24 eV, 173% of their mean size (0.30 eV without RPBE)", "signs": "agree"}, "clean": {"rev-vdW-DF2": -0.25, "r²SCAN+rVV10": -0.43, "optB88-vdW": -0.32, "RPBE": 0.29}}, "top_above_the_products_eV": {"covered": {"rev-vdW-DF2": 2.59, "r²SCAN+rVV10": 2.65, "optB88-vdW": 2.62, "RPBE": 2.57, "range": "0.08 eV, 3% of their mean size (0.06 eV without RPBE)"}, "clean": {"rev-vdW-DF2": 3.09, "r²SCAN+rVV10": 3.31, "optB88-vdW": 3.03, "RPBE": 3.0}}, "reaction_energy_eV": {"covered": {"rev-vdW-DF2": -1.33, "r²SCAN+rVV10": -1.53, "optB88-vdW": -1.29, "RPBE": -1.08, "range": "0.45 eV, 34% of their mean size (0.24 eV without RPBE)", "signs": "agree"}, "clean": {"rev-vdW-DF2": -2.3, "r²SCAN+rVV10": -2.55, "optB88-vdW": -2.31, "RPBE": -2.26}}, "rise_of_the_top_from_the_clean_face_eV": {"rev-vdW-DF2": 0.81, "r²SCAN+rVV10": 0.69, "optB88-vdW": 0.88, "RPBE": 1.21, "range": "0.52 eV, 58% of their mean size (0.19 eV without RPBE)", "signs": "agree"}, "rates": {"about": "By transition-state theory, at kT/h over the highest in free energy of the top and the two sides, with no tunnelling, diffusion or count of equivalent paths. Where two fragments meet, a constant is per site, and is to be multiplied by both coverages. The adsorbate's atoms vibrate harmonically on a rigid slab, with imaginary modes and those under 50 cm⁻¹ raised to that, which understates the entropy of what is loosely bound. They leave out the layer's own vibrations and the entropy of its arrangements.", "°C": [200, 300, 400], "forward": {"rev-vdW-DF2_zero_point_change_to_the_top_eV": -0.17, "rev-vdW-DF2_prefactor_over_the_top_at_300_°C_per_s": "3.8e+13", "log10_rate_constant_per_s": {"rev-vdW-DF2": [1.8, 3.9, 5.5], "r²SCAN+rVV10": [3.3, 5.2, 6.6], "optB88-vdW": [1.0, 3.3, 5.0], "RPBE": [-0.7, 1.9, 3.7], "range": [4.0, 3.3, 2.9], "range_without_RPBE": [2.3, 1.9, 1.6]}}, "backward": {"rev-vdW-DF2_zero_point_change_to_the_top_eV": -0.05, "rev-vdW-DF2_prefactor_over_the_top_at_300_°C_per_s": "2.8e+14", "log10_rate_constant_per_s": {"rev-vdW-DF2": [-12.7, -7.9, -4.5], "r²SCAN+rVV10": [-13.4, -8.4, -4.9], "optB88-vdW": [-13.1, -8.2, -4.7], "RPBE": [-12.6, -7.8, -4.4], "range": [0.8, 0.6, 0.5], "range_without_RPBE": [0.7, 0.5, 0.4]}}, "from_the_gas": {"about": "Of an ideal gas that is trapped at every collision, and then either leaves or takes this step, on 15 sites a nm². It assumes a free way to where the path begins, which may be a ready hole in the layer, so the real chance may be orders of magnitude lower.", "collisions_per_site_and_s_at_10_Pa": [14000.0, 13000.0, 12000.0], "log10_chance_per_collision_if_the_way_in_is_free": {"rev-vdW-DF2": [-7.9, -6.8, -6.0], "r²SCAN+rVV10": [-4.6, -4.1, -3.7], "optB88-vdW": [-7.8, -6.8, -6.0], "RPBE": [-17.9, -15.1, -13.1], "range": [13.3, 11.0, 9.4], "range_without_RPBE": [3.3, 2.7, 2.3]}}}, "in_rev-vdW-DF2": {"apart": {"CH3OH*": "O to 1 Mo", "CH3*": "C to 2 Mo; H to 1 Mo", "OH*": "O to 2 Mo"}, "along_the_path": {"before": {"eV_against_the_top_on_the_structures_mesh": -1.39, "parting_C1–O5_Å": 1.45, "bonded": "O to 1 Mo"}, "top": {"eV_against_the_top_on_the_structures_mesh": 0.0, "parting_C1–O5_Å": 2.26, "bonded": "O to 2 Mo"}, "after": {"eV_against_the_top_on_the_structures_mesh": -2.22, "parting_C1–O5_Å": 2.97, "bonded": "C to 2 Mo; H to 1 Mo; O to 2 Mo"}}, "at_the_top": {"bonds_to_the_slab_Å": {"O5–Mo(s)": [2.08, 2.21]}, "own_bonds_Å": {"C1–H2": 1.09, "C1–H3": 1.09, "C1–H4": 1.09, "O5–H6": 0.98}, "bader_charge_e": -0.5, "bader_charges_e": {"C1": -0.05, "H2": 0.03, "H3": 0.04, "H4": 0.03, "O5": -1.09, "H6": 0.54}, "work_function_eV": {"the_layer_alone": 4.52, "with_it": 4.24}, "moment_of_the_cell_μB": 0.8, "wavenumbers_cm-1": "173i 36i 54 92 167 285 395 450 480 675 730 789 1353 1355 3017 3190 3209 3543", "to_the_nearest_spectators_Å": ["H6–I(l) 3.13", "H3–I(l) 3.15", "O5–I(l) 3.31"], "structure_Å": "C1 0.00 0.00 3.35; H2 0.39 0.64 4.13; H3 -1.08 -0.08 3.22; H4 0.65 -0.77 2.93; O5 0.19 1.49 1.66; H6 0.75 2.07 2.21; Mo(s) 1.15 0.69 -0.01; Mo(s) -0.78 2.57 -0.01; I(l) 0.22 4.98 1.17; I(l) -3.31 -0.91 1.16; I(l) 3.49 1.41 1.37"}}, "notes": ["The top's structure and vibrations were found without spin. Its single point has spin, which lowers it by 0.15 eV in rev-vdW-DF2."], "doubts": ["Some of these results are doubtful; see the notes after them."], "notes_on_the_results": {"doubts": ["The top has a force of 0.69 eV/Å in the run that gave its energy.", "The top had the program's warning on its electronic state: unconfirmed state."]}, "run_times": ["a search for a fragment's layers with the learned potential PET-MAD (78 atoms): 1,413 s on 16 vCPUs (AMD EPYC).", "anneals by molecular dynamics, and relaxations with a learned potential, and not DFT (73 atoms): 92 s on one shared H100.", "relaxations with a learned potential, and not DFT (73 atoms): 1 s on one shared H100.", "rev-vdW-DF2 relaxation of a slab in our DFT code, 4 runs (73 atoms): 122 to 233 s each on 16 vCPUs (AMD EPYC).", "rev-vdW-DF2 single point on a slab in our DFT code, with a search for lower electronic states, 3 runs (73 to 79 atoms): 36 to 1,598 s each on 16 vCPUs (AMD EPYC, Intel Xeon).", "a search for a fragment's poses with the learned potential PET-MAD (72 atoms): 202 s on 16 vCPUs (Intel Xeon).", "a search for a step's saddles with the learned potential PET-MAD, 2 runs (72 to 79 atoms): 1,015 to 1,594 s each on 16 vCPUs (AMD EPYC).", "a search for a fragment's poses among spectators with the learned potential PET-MAD (79 atoms): 276 s on 16 vCPUs (Intel Xeon).", "rev-vdW-DF2 search for a saddle and its ends in our DFT code, with the learned potential PET-MAD choosing the steps, 2 runs (79 atoms): 2,229 to 25,253 s each on 16 vCPUs (AMD EPYC, Intel Xeon).", "r²SCAN+rVV10 single point on a slab in our DFT code, with a search for lower electronic states, 2 runs (73 to 79 atoms): 234 to 5,406 s each on 16 vCPUs (AMD EPYC, Intel Xeon).", "optB88-vdW single point on a slab in our DFT code, with a search for lower electronic states, 2 runs (73 to 79 atoms): 87 to 263 s each on 16 vCPUs (AMD EPYC).", "RPBE single point on a slab in our DFT code, with a search for lower electronic states, 2 runs (73 to 79 atoms): 60 to 204 s each on 16 vCPUs (AMD EPYC).", "rev-vdW-DF2 force constants of an adsorbate by finite differences in our DFT code (79 atoms): 589 s on 16 vCPUs (AMD EPYC)."]}